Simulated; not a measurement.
{"formula": "HfTi4Sn", "space_group": "P6/mmm", "property": "magnetocrystalline anisotropy and orbital moments", "method": {"name": "r²SCAN with spin–orbit coupling, in the projected form, by second variation, summed by tetrahedra", "program": "dft", "known_error": "On 20 ferromagnetic metals in our tests, given their measured structures and orders, it had the measured easy direction for 16 and the anisotropy constant within a factor of two for 10, but another order can reverse its sign. r²SCAN has no unique form for spins that can tilt. On 60 random magnets with small cells, in the DFT code but with smearing, older PAW data and coarser k-meshes, the spin–orbit part in its multicollinear form, which we trust less, differed from the projected form's by a median of 21%, and had the other sign for 6. In the projected form, second variation came within 10% of self-consistent runs for 56 of the 58 of those that had both."}, "notes": ["In the calculated order, spins are opposed in all of the Ti–Ti pairs at 2.73 Å and in none at 2.85 Å. The real crystal's pattern can be another.", "With so heavy an element, second variation can be a third off a self-consistent result.", "The anisotropy is for 0 K, and includes the dipolar energy. We haven't tested the orbital moments against measurements."], "caution": "The crystal's structure or ground state is in some doubt; see the notes after the results.", "values": {"anisotropy_constant_MJ_per_m3": 0.66, "anisotropy_energy_meV_per_magnetic_atom": 0.11, "easy_axis": "c", "direction_is_clear_of_the_k_point_error": true, "orbital_moments_μB": {"spins along c": {"Ti": -0.031}, "spins along a": {"Ti": -0.028}}}, "structure": {"cell": {"a": 4.723, "c": 5.771}, "sites": [["Hf", "1a", 0, 0, 0], ["Ti", "4h", "1/3", "2/3", 0.2471], ["Sn", "1b", 0, 0, 0.5]], "relaxed_in": "r²SCAN", "starting_structure": "a calculated one from the Alexandria database"}, "ground_state": {"method": "r²SCAN", "program": "dft", "energy_above_hull_meV_per_atom": 55, "magnetic_order": "antiferromagnetic"}, "notes_on_the_results": {"notes": ["Spin–orbit coupling is added to the collinear state by second variation. In r²SCAN the spin moments within atomic spheres are Ti ±0.87 μB.", "The easy axis is c. Spins at right angles to it, along a, cost 0.114 meV per magnetic atom more, so K = 0.66 MJ/m³, to within about 0.04 from the k-points and how they are summed.", "In meV per magnetic atom, the energy along a less that along c is made of +0.095 from spin–orbit coupling in second variation with smearing, +0.007 from removing the smearing and +0.013 from the dipolar fields between the atoms (without a sample's shape). Half the change in each element's spin–orbit energy is Hf +0.117, Ti −0.020, Sn −0.001. That splits what two elements cause together equally between them, and would add up to the first part if second order were exact.", "Orbital moments are means over a site's atoms, projected on orthogonalised (Löwdin) atomic orbitals, in second variation, and positive where parallel to the atom's spin.", "The dipolar part is summed over the spin density of the run without spin–orbit coupling. It leaves out each atom's field on itself, taking an atom to be all the points that lie nearest to it. With touching spheres as the atoms, it would be +0.014 meV per magnetic atom, in place of +0.013.", "In its projected form, r²SCAN sees the spin density only along the direction that is being tested, so a tilt of the spins away from that direction has no exchange field.", "The finest k-mesh has 12,096 points. The directions' energies are summed on it by tetrahedra, which have no smearing but converge more slowly with the k-mesh. The density, the spin and orbital moments and the elements' shares have a Gaussian smearing of 0.1 eV. The PAW data and the cutoff, of 396 eV, are the defaults of the DFT code.", "The remaining notes are on the crystal's structure and ground state.", "Only some starts reach its moments, and DFT often gives such a metal moments that the real one lacks, so this one's may not be real."]}, "run_times": {"this_property": ["r²SCAN single point (6 atoms, 448 k-points, spin-polarised): 11 s on 4 vCPUs (Intel Xeon).", "NumPy and SciPy, dipolar sum over the spin density: 2 s on 4 vCPUs (Intel Xeon).", "r²SCAN single point with force-theorem magnetic anisotropy, continued from the converged state, 2 runs (6 atoms, 448 k-points, spin-polarised): 73 s (3,584-point k-mesh for the non-self-consistent bands) and 2.8 min (12,096-point k-mesh for the non-self-consistent bands) on 4 vCPUs (Intel Xeon).", "Together these used 17 vCPU-minutes."]}}